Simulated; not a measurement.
{"formula": "ZnIn2Cl4", "space_group": "P2_1/m", "property": "electric field gradients and quadrupole couplings", "method": {"name": "r²SCAN+rVV10", "program": "dft", "known_error": "In our tests on 74 crystals, 83 quadrupole couplings of various elements lay typically 10% from the measured ones, and within 25% four times in five, though small ones can be far off."}, "notes": ["The gradients are for atoms at rest. Vzz is the tensor's principal value of largest size. A coupling is the size of eQVzz/h, for the isotope's tabulated quadrupole moment Q (Stone, IAEA, INDC(NDS)-0833, 2021). A site's number counts its element's sites in the structure's order.", "Spin–orbit coupling is left out, which can move the gradients at and beside In. In our tests it moved some heavy elements' by next to nothing, and Bi's in Bi₂Se₃ by over half.", "The remaining notes are on the crystal's structure and ground state.", "The gap of a halide in r²SCAN+rVV10 is typically 25 to 35% too narrow, by our tests."], "structure": {"cell": {"a": 6.477, "b": 6.894, "c": 9.473, "beta": 114.12}, "sites": [["Zn", "2e", 0.2166, 0.25, 0.2777], ["In", "2e", 0.6711, 0.25, 0.9196], ["In", "2e", 0.8471, 0.25, 0.5061], ["Cl", "2e", 0.4081, 0.25, 0.5398], ["Cl", "2e", 0.4632, 0.25, 0.1669], ["Cl", "4f", -0.0151, 0.5095, 0.1972]], "relaxed_in": "r²SCAN+rVV10", "starting_structure": "a calculated one from the Open Quantum Materials Database"}, "values": {"sites": {"Zn": {"Vzz_1e21_V_per_m2": -0.94, "asymmetry": 0.3, "isotope": "67Zn", "quadrupole_coupling_size_MHz": 2.77, "highest_NQR_line_MHz": 0.816}, "In1": {"Vzz_1e21_V_per_m2": -1.64, "asymmetry": 0.03, "isotope": "115In", "quadrupole_coupling_size_MHz": 30.7, "highest_NQR_line_MHz": 5.12}, "In2": {"Vzz_1e21_V_per_m2": 4.27, "asymmetry": 0.38, "isotope": "115In", "quadrupole_coupling_size_MHz": 79.8, "highest_NQR_line_MHz": 13.1}, "Cl1": {"Vzz_1e21_V_per_m2": 8.66, "asymmetry": 0.62, "Vzz_axis": "towards a neighbouring Zn", "isotope": "35Cl", "quadrupole_coupling_size_MHz": 17.1, "highest_NQR_line_MHz": 9.1}, "Cl2": {"Vzz_1e21_V_per_m2": 10.3, "asymmetry": 0.04, "Vzz_axis": "towards a neighbouring Zn", "isotope": "35Cl", "quadrupole_coupling_size_MHz": 20.4, "highest_NQR_line_MHz": 10.2}, "Cl3": {"Vzz_1e21_V_per_m2": 6.91, "asymmetry": 0.72, "Vzz_axis": "towards a neighbouring Zn", "isotope": "35Cl", "quadrupole_coupling_size_MHz": 13.6, "highest_NQR_line_MHz": 7.38}}}, "ground_state": {"method": "r²SCAN+rVV10", "program": "dft", "energy_above_hull_meV_per_atom": 7, "magnetic_order": "none"}, "notes_on_the_results": {"notes": ["By Löwdin's projections, Cl1's p orbital along the axis of Vzz holds 1.79 electrons, and the two across it 1.88 each on average; Cl2's p orbital along the axis of Vzz holds 1.77 electrons, and the two across it 1.89 each on average; Cl3's p orbital along the axis of Vzz holds 1.81 electrons, and the two across it 1.85 each on average. These counts move charge from anions to cations, so they compare only between sites with like neighbours, and to about 0.03 electron. In our tests an imbalance of under 0.2 electron followed the gradient poorly."]}, "run_times": {"this_property": ["r²SCAN+rVV10 single point with electric field gradients (14 atoms, 96 k-points): 13 s on 16 vCPUs (Intel Xeon).", "r²SCAN+rVV10 single point (14 atoms, 96 k-points): 29 s on 16 vCPUs (Intel Xeon).", "Together these used 11 vCPU-minutes."]}}